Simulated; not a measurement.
{"formula": "Tl3In(AsO4)2", "space_group": "C2/m", "property": "band gap", "method": {"name": "HSE06, without phonons or spin–orbit coupling, but for the values that name the coupling", "program": "dft", "known_error": "In our tests on 150 semiconductors to which it gave 1 to 4 eV, HSE06 missed the measured gap by 0.3 eV on average, and was up to about 1 eV too narrow in ionic ones."}, "notes": ["HSE06's band edges were sought on its k-mesh, at points where the ground state's bands lie at or near their edges, and where its own levels pointed to a narrower gap. So a place that symmetry doesn't fix is usually taken from those bands, and is only rough.", "The change that spin–orbit coupling makes to the gap is from HSE06 made self-consistent with it.", "In our tests on 16 gaps under 4 eV, HSE06 with the coupling was 0.2 eV narrower than measured on average, and it can be 1 eV narrower in an ionic crystal.", "Coordinates of k are in the reciprocal axes of the conventional cell."], "structure": {"cell": {"a": 9.388, "b": 5.774, "c": 8.405, "beta": 90.59}, "sites": [["Tl", "2a", 0, 0, 0], ["Tl", "4i", 0.3097, 0, 0.7932], ["In", "2c", 0, 0, 0.5], ["As", "4i", 0.3467, 0, 0.3153], ["O", "4i", 0.2294, 0, 0.4655], ["O", "4i", 0.2662, 0, 0.1369], ["O", "8j", 0.0426, 0.2634, 0.6779]], "relaxed_in": "r²SCAN", "starting_structure": "a calculated one, made by putting other elements into a structure from the Materials Project or the Crystallography Open Database and relaxing it with the learned potential PET-OMat"}, "values": {"band_gap_eV": 3.69, "gap_type": "indirect", "valence_top_at": "near k = (0.83, 0.33, −0.46)", "conduction_bottom_at": "zone-boundary point k = (0.5, 0.5, −0.5)", "least_direct_gap_eV": 3.76, "least_direct_gap_at": "zone-boundary point k = (0.5, 0.5, −0.5)", "band_gap_with_spin_orbit_eV": 3.54, "least_direct_gap_with_spin_orbit_eV": 3.61}, "ground_state": {"method": "r²SCAN", "program": "dft", "energy_above_hull_meV_per_atom": 16, "band_gap_eV": 3.04, "band_gap_with_spin_orbit_eV": 2.88, "magnetic_order": "none"}, "notes_on_the_results": {"notes": ["At their nearest, the two edges' k-points lie 0.29 Å⁻¹ apart."]}, "run_times": {"this_property": ["HSE06 single point with band energies, 2 runs (14 atoms, bands at 3 k-points): 12 s (18 k-points) and 19 s (24 k-points) on 16 vCPUs (Intel Xeon).", "HSE06+SOC single point with band energies (14 atoms, 18 k-points, bands at 3 k-points): 89 s on 16 vCPUs (Intel Xeon).", "Together these used 32 vCPU-minutes."]}}